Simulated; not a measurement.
{"formula": "Ba3LaRuIrO9", "space_group": "P6_3mc", "property": "phonon spectrum", "method": {"name": "harmonic phonons by finite displacements in r²SCAN", "program": "Our DFT code for the forces and phonopy 4.13 for the interpolation, with our own scripts for the force constants and sums", "known_error": "In our tests of r²SCAN, 11 of 136 crystals with a measured structure had an imaginary mode, and in 7 crystals whose lowest mode was at 20i to 73i cm⁻¹, VASP's lay within 9 cm⁻¹ of it."}, "notes": ["The force constants are from frozen waves at 6 distinct wavevectors, on a superlattice that is at least 11 Å across. The softest waves were calculated again with more k-points.", "Its magnetic state has less symmetry than its space group, as has any distortion that comes with it, which can split modes, and where it makes two kinds of one named point, the softer is listed.", "The zone's boundary is listed only where a wave doubles the cell.", "The dispersion's lines are in the reciprocal axes of the conventional cell, and run from Γ up to the wave that doubles the primitive cell. A point with * is interpolated, which is least sure for the lowest branches, and can make a real mode imaginary. The moments make some equivalent directions unlike. Each line is only one of those, and its indices don't say which. Without the LO–TO splitting, its longitudinal modes may be too low at ζ = 0, and any interpolated point is less sure.", "A negative frequency is an imaginary one.", "The values leave out spin–orbit coupling.", "The remaining notes are on the crystal's structure and ground state.", "The magnetic orders were compared without spin–orbit coupling, which is strong on Ru, and can change which is lowest.", "r²SCAN can choose the wrong magnetic order, or give one to a crystal that really has none."], "caution": "Some of these results are doubtful; see the notes after them.", "values": {"has_imaginary_modes": null, "highest_frequency_cm-1": 775, "optical_frequencies_at_gamma_cm-1": [-10, 42, 42, 45, 45, 49, 53, 53, 62, 75, 78, 80, 84, 84, 85, 85, 89, 89, 94, 94, 94, 97, 97, 98, 98, 98, 122, 123, 127, 137, 138, 148, 164, 169, 169, 174, 174, 186, 189, 228, 228, 231, 232, 238, 250, 288, 288, 289, 292, 297, 298, 307, 309, 317, 318, 321, 323, 325, 335, 335, 337, 360, 375, 408, 409, 410, 411, 448, 469, 538, 538, 540, 541, 566, 568, 569, 569, 571, 573, 598, 599, 604, 605, 625, 649, 771, 775], "frequencies_at_zone_boundary_cm-1": {"M": [22, 50, 61, 61, 62, 65, 70, 72, 76, 77, 78, 80, 82, 82, 84, 85, 87, 92, 93, 93, 94, 98, 105, 109, 112, 115, 119, 120, 133, 148, 148, 153, 155, 156, 160, 166, 170, 173, 189, 191, 199, 202, 212, 213, 228, 236, 249, 249, 275, 290, 305, 306, 306, 309, 311, 315, 316, 323, 324, 324, 337, 338, 352, 353, 360, 363, 410, 411, 422, 427, 439, 444, 503, 508, 539, 541, 570, 572, 582, 589, 598, 599, 602, 603, 622, 626, 656, 663, 740, 751], "A": [24, 24, 24, 24, 42, 42, 49, 49, 50, 50, 50, 50, 74, 74, 86, 86, 86, 86, 87, 87, 91, 91, 91, 91, 99, 99, 99, 99, 103, 103, 129, 129, 130, 130, 171, 171, 171, 171, 176, 176, 178, 178, 229, 229, 230, 230, 243, 243, 290, 290, 293, 293, 294, 294, 310, 310, 311, 311, 330, 330, 331, 331, 331, 331, 368, 368, 408, 408, 410, 410, 461, 461, 539, 539, 539, 539, 567, 567, 570, 570, 571, 571, 598, 598, 604, 604, 639, 639, 773, 773], "L": [40, 40, 61, 61, 64, 64, 71, 71, 71, 71, 76, 76, 81, 81, 86, 86, 91, 91, 96, 96, 98, 98, 109, 109, 115, 115, 119, 119, 140, 140, 141, 141, 158, 158, 168, 168, 169, 169, 190, 190, 206, 206, 209, 209, 231, 231, 250, 250, 282, 282, 305, 305, 306, 306, 314, 314, 320, 320, 325, 325, 340, 340, 350, 350, 361, 361, 410, 410, 424, 424, 442, 442, 506, 506, 540, 540, 571, 571, 586, 586, 599, 599, 602, 602, 625, 625, 659, 659, 746, 746]}, "dispersion_cm-1": {"(ζ, 0, 0)": {"ζ = 0": [-10, 0, 0, 0, 42, 42, 45, 45, 49, 53, 53, 62, 75, 78, 80, 84, 84, 85, 85, 89, 89, 94, 94, 94, 97, 97, 98, 98, 98, 122, 123, 127, 137, 138, 148, 164, 169, 169, 174, 174, 186, 189, 228, 228, 231, 232, 238, 250, 288, 288, 289, 292, 297, 298, 307, 309, 317, 318, 321, 323, 325, 335, 335, 337, 360, 375, 408, 409, 410, 411, 448, 469, 538, 538, 540, 541, 566, 568, 569, 569, 571, 573, 598, 599, 603, 605, 625, 649, 771, 775], "ζ = 1/4*": [37, 40, 44, 56, 59, 60, 61, 63, 66, 74, 76, 77, 78, 83, 84, 85, 88, 88, 91, 91, 92, 94, 96, 98, 100, 100, 113, 114, 115, 126, 129, 135, 139, 157, 162, 165, 171, 174, 177, 179, 192, 197, 222, 225, 227, 232, 240, 245, 280, 290, 302, 302, 304, 307, 309, 310, 315, 318, 320, 326, 331, 333, 337, 350, 360, 372, 410, 410, 413, 415, 445, 460, 519, 522, 539, 541, 569, 571, 580, 583, 586, 591, 600, 602, 605, 615, 628, 654, 757, 767], "ζ = 1/2": [22, 50, 61, 61, 62, 65, 70, 72, 76, 77, 78, 80, 82, 82, 84, 85, 87, 92, 93, 93, 94, 98, 105, 109, 112, 115, 119, 120, 133, 148, 148, 153, 155, 156, 160, 166, 170, 173, 189, 191, 199, 202, 212, 213, 228, 236, 249, 249, 275, 290, 305, 306, 306, 309, 311, 315, 316, 323, 324, 324, 337, 338, 352, 353, 360, 363, 410, 411, 422, 427, 439, 444, 503, 508, 539, 541, 570, 572, 582, 589, 598, 599, 602, 603, 622, 626, 656, 663, 740, 751]}, "(ζ, ζ, 0)": {"ζ = 0": [-10, 0, 0, 0, 42, 42, 45, 45, 49, 53, 53, 62, 75, 78, 80, 84, 84, 85, 85, 89, 89, 94, 94, 94, 97, 97, 98, 98, 98, 122, 123, 127, 137, 138, 148, 164, 169, 169, 174, 174, 186, 189, 228, 228, 231, 232, 238, 250, 288, 288, 289, 292, 297, 298, 307, 309, 317, 318, 321, 323, 325, 335, 335, 337, 360, 375, 408, 409, 410, 411, 448, 469, 538, 538, 540, 541, 566, 568, 569, 569, 571, 573, 598, 599, 603, 605, 625, 649, 771, 775], "ζ = 1/3*": [42, 42, 58, 58, 63, 63, 73, 76, 79, 79, 79, 80, 86, 87, 89, 91, 91, 92, 99, 100, 100, 101, 112, 112, 121, 121, 125, 132, 136, 137, 149, 149, 150, 157, 160, 160, 169, 170, 180, 191, 205, 206, 218, 218, 230, 230, 243, 252, 289, 298, 298, 302, 308, 309, 310, 312, 317, 317, 328, 329, 341, 342, 346, 346, 361, 361, 409, 411, 431, 432, 434, 434, 500, 500, 549, 549, 569, 569, 584, 591, 594, 596, 606, 606, 626, 626, 657, 660, 738, 747], "ζ = 1/2": [22, 50, 61, 61, 62, 65, 70, 72, 76, 77, 78, 80, 82, 82, 84, 85, 87, 92, 93, 93, 94, 98, 105, 109, 112, 115, 119, 120, 133, 148, 148, 153, 155, 156, 160, 166, 170, 173, 189, 191, 199, 202, 212, 213, 228, 236, 249, 249, 275, 290, 305, 306, 306, 309, 311, 315, 316, 323, 324, 324, 337, 338, 352, 353, 360, 363, 410, 411, 422, 427, 439, 444, 503, 508, 539, 541, 570, 572, 582, 589, 598, 599, 602, 603, 622, 626, 656, 663, 740, 751]}, "(0, 0, ζ)": {"ζ = 0": [-10, 0, 0, 0, 42, 42, 45, 45, 49, 53, 53, 62, 75, 78, 80, 84, 84, 85, 85, 89, 89, 94, 94, 94, 97, 97, 98, 98, 98, 122, 123, 127, 137, 138, 148, 164, 169, 169, 174, 174, 186, 189, 228, 228, 231, 232, 238, 250, 288, 288, 289, 292, 297, 298, 307, 309, 317, 318, 321, 323, 325, 335, 335, 337, 360, 375, 408, 409, 410, 411, 448, 469, 538, 538, 540, 541, 566, 568, 569, 569, 571, 573, 598, 599, 603, 605, 625, 649, 771, 775], "ζ = 1/4*": [10, 10, 24, 25, 38, 38, 45, 45, 48, 52, 53, 66, 68, 79, 80, 85, 85, 85, 85, 89, 89, 94, 94, 95, 96, 98, 98, 99, 99, 114, 124, 125, 135, 136, 162, 168, 169, 169, 173, 173, 183, 187, 228, 228, 231, 231, 239, 248, 289, 290, 290, 292, 296, 296, 308, 310, 314, 315, 324, 327, 327, 334, 334, 335, 363, 373, 408, 409, 410, 411, 453, 467, 538, 538, 540, 540, 566, 568, 569, 569, 570, 572, 598, 599, 604, 604, 629, 646, 771, 774], "ζ = 1/2": [24, 24, 24, 24, 42, 42, 49, 49, 50, 50, 50, 50, 74, 74, 86, 86, 86, 86, 87, 87, 91, 91, 91, 91, 99, 99, 99, 99, 103, 103, 129, 129, 130, 130, 171, 171, 171, 171, 176, 176, 178, 178, 229, 229, 230, 230, 243, 243, 290, 290, 293, 293, 294, 294, 310, 310, 311, 311, 330, 330, 331, 331, 331, 331, 368, 368, 408, 408, 410, 410, 461, 461, 539, 539, 539, 539, 567, 567, 570, 570, 571, 571, 598, 598, 604, 604, 639, 639, 773, 773]}}, "density_of_states": {"bin_width_cm-1": 40, "percent_of_modes": [2, 12, 17, 7, 7, 6, 2, 11, 7, 2, 5, 2, 2, 3, 7, 4, 2, 0, 2, 1], "percent_imaginary": "<0.1"}, "mean_frequency_cm-1": null, "zero_point_energy_meV_per_atom": null, "vibrational_entropy_J_per_K_mol_atoms": null, "isochoric_heat_capacity_J_per_K_mol_atoms": null}, "structure": {"cell": {"a": 5.953, "c": 15.048}, "sites": [["Ba", "2a", 0, 0, 0], ["Ba", "2b", "1/3", "2/3", 0.1397], ["Ba", "2b", "1/3", "2/3", 0.8528], ["La", "2a", 0, 0, 0.2476], ["Ru", "2b", "1/3", "2/3", 0.4169], ["Ir", "2b", "1/3", "2/3", 0.5815], ["O", "6c", 0.1795, 0.8205, 0.3466], ["O", "6c", 0.1788, 0.8212, 0.6566], ["O", "6c", 0.4915, 0.5085, 0.4974]], "relaxed_in": "r²SCAN", "starting_structure": "a calculated one from the Materials Project"}, "ground_state": {"method": "r²SCAN", "program": "our DFT code", "energy_above_hull_meV_per_atom": 3, "magnetic_order": "antiferromagnetic"}, "notes_on_the_results": {"notes": ["With so small a gap the electrons are smeared by 0.15 eV, as a metal's are, which can put some of them across it.", "The band gap in r²SCAN is too small for Born charges, so the LO–TO splitting is left out near Γ, and the top of each band of modes may be too low. So may the highest frequency, and any gap between the bands may be too wide or not be real.", "It isn't settled whether any mode is imaginary. The lowest calculated mode is 10i cm⁻¹ at Γ. That mode's stiffness is within the calculation's noise of zero. It has 100% of its kinetic energy on O, and moves the atoms mostly perpendicular to c. O moves furthest.", "The sums over the modes don't count as values, since they need every mode to be real, which is in doubt. With every imaginary mode taken as a real one of the same size, the sums over the zone give a mean frequency of 279 cm⁻¹, a zero-point energy of 51.9 meV per atom, and at 298 K an entropy of 27.1 and a heat capacity of 20.7 J/(K·mol of atoms). The lowest gap in the spectrum runs from 252 to 275 cm⁻¹.", "The forces are those of its calculated antiferromagnetic order at 0 K.", "The remaining notes are on the crystal's structure and ground state.", "The ground state's band edges weren't searched for again with spin–orbit coupling, so its gap with that may be too wide.", "Without a U, the gap in r²SCAN of a compound with moments on an open d shell can be several times too narrow."]}, "run_times": {"this_property": ["Our DFT code, r²SCAN single point, 308 runs (spin-polarised): from 70 s (60 atoms, 48 k-points) to 8.8 min (60 atoms, 120 k-points) on 16 vCPUs, summing to 20 h.", "Our DFT code, r²SCAN single point, 72 runs (120 atoms, 60 k-points, spin-polarised): 3.9 to 7.0 min each on 32 vCPUs (AMD EPYC), summing to 6.2 h.", "phonopy, phonon spectrum and thermal properties from given force constants (30 atoms): 3 s on 4 vCPUs (AMD EPYC).", "phonopy, phonon density of states from given force constants (30 atoms): 3 s on 4 vCPUs (AMD EPYC).", "phonopy, phonon dispersion from given force constants (30 atoms): 2 s on 4 vCPUs (AMD EPYC).", "Together these used 514 vCPU-hours."]}}